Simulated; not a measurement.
{"formula": "NiPtP", "space_group": "P2_1/m", "property": "electric field gradients and quadrupole couplings", "method": {"name": "r²SCAN", "program": "our DFT code", "known_error": "In our tests on 74 crystals, 83 quadrupole couplings of various elements lay typically 10% from the measured ones, and within 25% four times in five, though small ones can be far off."}, "notes": ["The gradients are for atoms at rest. Vzz is the tensor's principal value of largest size. A coupling is the size of eQVzz/h, for the isotope's tabulated quadrupole moment Q (Stone, IAEA, INDC(NDS)-0833, 2021).", "Spin–orbit coupling is left out, which can move the gradients at and beside Pt. In our tests it moved some heavy elements' by next to nothing, and Bi's in Bi₂Se₃ by over half.", "The gradient at Ni is less sure than the known error says. In our repeats of gradients over 0.3 × 10²¹ V/m² that passed our other checks, our DFT code's and VASP's sizes differed by over a quarter at 17 of 48 sites of Ni and 12 of 44 of Ir, against 4% of all others."], "caution": "Some of these results are doubtful; see the notes after them.", "structure": {"cell": {"a": 3.99, "b": 3.531, "c": 5.83, "beta": 106.44}, "sites": [["Ni", "2e", 0.2247, 0.25, 0.478], ["Pt", "2e", 0.7546, 0.25, 0.874], ["P", "2e", 0.6697, 0.25, 0.2608]], "relaxed_in": "r²SCAN", "starting_structure": "a calculated one from the Alexandria database"}, "values": {"sites": {"Ni": {"Vzz_1e21_V_per_m2": -0.73, "asymmetry": 0.99, "isotope": "61Ni", "quadrupole_coupling_size_MHz": 2.85, "highest_NQR_line_MHz": 1.64}, "Pt": {"Vzz_1e21_V_per_m2": null}, "P": {"Vzz_1e21_V_per_m2": 1.1, "asymmetry": 0.86}}}, "ground_state": {"method": "r²SCAN", "program": "our DFT code", "energy_above_hull_meV_per_atom": 63, "magnetic_order": "none"}, "notes_on_the_results": {"notes": ["In 10²¹ V/m², Vzz comes out as −17.3 (asymmetry 0.69) at Pt. That isn't given as a value, since it's what is left of large parts that cancel, on which our codes have disagreed.", "By Löwdin's projections, Ni's d orbitals hold 8.90 electrons, and dxy + dx²−y² − (dxz + dyz)/2 − dz² is 0.00, with z along the axis of Vzz. These counts move charge from anions to cations, so they compare only between sites with like neighbours, and to about 0.03 electron. A positive imbalance makes Vzz more positive, but uneven p orbitals, which aren't counted, often outweigh it.", "At P, a coarser mesh of k-points may change the gradient by up to a quarter, or by 0.04 × 10²¹ V/m² where it is small.", "Where the asymmetry is near 1, Vzz's sign and axis say little."]}, "run_times": {"this_property": ["Our DFT code, r²SCAN single point with electric field gradients, 2 runs (6 atoms): 16 s (2,340 k-points) and 32 s (5,152 k-points) on 16 vCPUs (AMD EPYC).", "Our DFT code, r²SCAN single point (6 atoms, 1,120 k-points): 37 s on 4 vCPUs (AMD EPYC).", "Together these used 15 vCPU-minutes."]}}